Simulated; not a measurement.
{"what": "Modifying a surface, as before an etch: OH replaced by Br, on GaN(0001), with OH on three in four of the top Ga atoms and H₂O on the rest", "coverage": "6 exchanges in the cell, which is 5.7 per nm², or 1/2 for each (1×1) cell of the unreconstructed face", "series": "The coverage changes, through 1, 3, 6 and 9 in the cell.", "method": "Plane-wave PAW DFT in our DFT code, with a smooth cutoff centred on 570 eV, a Γ-centred 2×2 mesh, a dipole correction, and Gaussian smearing of 0.02 eV, extrapolated to zero. Slabs and gases were relaxed in r²SCAN+rVV10. RPBE, rev-vdW-DF2 and HSE06 are single points on the r²SCAN+rVV10 structures and lattice, and of those only rev-vdW-DF2 has dispersion. The cell keeps the untreated lattice, so a modified layer can be strained. Energies have no zero-point, thermal or spin–orbit terms, and none is a barrier. Each slab's energy had a search for lower electronic states, spin-polarised ones included (a lighter one in HSE06). Each gas is the lowest of a few shapes, in each functional's own lowest spin, which needn't be the measured ground state.", "starting_surface": "Ga₄₈H₂₄N₄₈O₁₂, over 104.9 Å². The slab was cut from the bulk crystal, with 4 bilayers, and H on three in four of the back's N atoms, which fills its bands. The lowest 2 bilayers and those H are held. The top's arrangement is the lowest in DFT of several that annealing with the learned potential PET-MAD-S proposed. The slab is undoped, so the field of the crystal's spontaneous polarisation isn't screened by carriers.", "search": "Basin hopping with short anneals, on the learned potentials PET-MAD-XS and PET-MAD-S (1.6), which have no spin, tried 6,354 structures, with the added atoms on the surface, in its bonds and beneath it. From the lowest, 200 more were tried on another learned potential. The lowest structures at a neighbouring coverage (after a further search) and with other added elements were also tried here, first on a learned potential. The structure shown was missed by this coverage's own search, and found by a further search from a neighbouring coverage's lowest. The surface's own atoms could move, but none was added or lost beyond the exchange, which fixes only the net composition. A structure didn't count if a molecule had come off (but for a hydride that hydrogen bonds hold), if two like added atoms had bonded, if one lay among the held atoms, or if it stood over 6 Å above the starting top. DFT calculated 24 of them and relaxed 20, with PET-MAD-S choosing the optimiser's steps. The lowest in this cell needn't be the real surface's form, nor one that it can reach.", "known_errors": "This surface's values haven't been checked against measurements. On elemental metals, r²SCAN+rVV10 overbound 14 measured adatoms by a mean 12% of their bonds (0.41 eV), and RPBE erred by 5%. Against nine measured enthalpies of reactions among main-group gases, the bare electronic energies were off by a mean 2% (0.16 eV) in r²SCAN+rVV10, 8% in RPBE, 5% in rev-vdW-DF2 and 2% in HSE06. Against four of tungsten's fluorides, which also lack spin–orbit coupling, r²SCAN+rVV10 overbound by a mean 7% (0.9 eV). Removal energies haven't been checked against measurements, and aren't etch rates. They can jump by several eV between coverages, with how well the hole heals. Of about 1,600 whose remaining atoms another calculation also reached, a fifth were over 10% lower with the rest in its lowest known form. RPBE's removal energies can be far below the others'. In one test each on Si, TiN and HfO₂, relaxing the slabs in RPBE at its own volume raised them by 1, 5 and 19% (up to 0.65 eV), which closed under a fifth of that difference. A second search, twice as hard and from another seed, ended over 0.05 eV a cell above or below the first in 3 of 78 plain overlayers, and in 33 of 76 rebuilt layers. Those 33 differed by a median 3% of the mean reaction energy (0.04 eV), and four by over 10%. On the same structures and one k-point, VASP differed from our DFT code by a mean 0.7% in both 173 reaction energies (0.01 eV) and 100 removal energies (0.03 eV). Lower structures can still have been missed. A rebuilt layer's shift of levels depends on the structure that its search ended in, which all the methods share. In 76 such layers a second search moved it by a mean 22% (0.24 eV) in r²SCAN+rVV10, and by up to 2 eV, with a change of sign. It moved 78 plain overlayers' shifts by a mean 4%, and seven of those by 0.05 to 0.5 eV.", "lowest_structure_in_r²SCAN+rVV10": "Back bonds broken in the cell, besides those of the atoms that were exchanged: 6. Added atoms that lie beneath a neighbour: 0. Atoms other than H, N, O, S and halogens that lie over 1.2 Å from the starting places that they best match: 2 Ga (up to 5.6 Å; 2 lifted by over 1.5 Å, and at most 2.7). New bonds to the starting surface's terminal groups aren't counted, though those can take part. The starting surface had 3 H₂O more.", "reaction_energies_eV (negative is downhill)": [{"reaction": "OH(surface) + HBr(g) → Br(surface) + H₂O(g)", "mean_from_the_starting_surface": {"r²SCAN+rVV10": -0.62, "RPBE": -0.59, "rev-vdW-DF2": -0.57, "HSE06": -0.65}, "methods_on_its_sign": "they agree", "mean_from_3_to_6_in_the_cell": {"r²SCAN+rVV10": -0.57, "RPBE": -0.53, "rev-vdW-DF2": -0.52, "HSE06": -0.58}}, {"reaction": "OH(surface) + 1/2 Br₂(g) → Br(surface) + 1/2 O₂(g) + 1/2 H₂(g)", "mean_from_the_starting_surface": {"r²SCAN+rVV10": 1.34, "RPBE": 1.29, "rev-vdW-DF2": 1.41, "HSE06": 1.42}, "methods_on_its_sign": "they agree"}], "taking_off_an_atom": {"about": "The energy to take one atom of the surface into the gas, alone or with ligands from within 5 Å. PET-MAD-S ranked up to 12 unlike atoms that have enough within that reach, mostly with only their own and the nearest others, and DFT relaxed what the easiest of those left behind. That had no further search, so each value is an upper bound on its reaction's energy in this cell. A lone atom was taken from a modified site. Bonds and moves are net changes, since a like atom can drop into the hole. Only these products were tried.", "from_this_surface": [{"leaves_as": "GaBr₃(g)", "its_unpaired_electrons_in_r²SCAN+rVV10": 0, "energy_eV": {"RPBE": 3.76, "rev-vdW-DF2": 5.19, "HSE06": 5.12}, "methods_on_the_sign": "they agree", "bonds_cut": {"Ga–O": 3, "Ga–Br": 2}, "net_bonds_gained_by_the_rest": {"Ga–O": 1}, "its_ligands": "It had 1 of its 3 ligands, and took 2 from other atoms.", "atoms_tried": 4, "largest_move_of_the_rest_Å": 2.52, "with_the_rest_in_its_lowest_known_form": {"about": "Another calculation reached a lower structure of the remaining atoms, by taking GaBr₃ off the surface with OH replaced by Br (6 in the cell), in another structure of that surface. Getting there from this one may take several hops, which weren't calculated.", "energy_eV": {"r²SCAN+rVV10": 4.79, "RPBE": 2.79, "rev-vdW-DF2": 4.04, "HSE06": 3.99}}}]}, "the_modified_layer": {"about": "All in r²SCAN+rVV10, as means over each group. For the surface's own atoms, two numbers are the values before and after the modification. Bonds are judged by distance. A back bond joins two of the starting surface's atoms, other than H and terminal groups, and counts as broken once it's 25% longer or another atom has gone into it. ICOHP (more negative for a stronger covalent bond, and not a bond energy) and the bond order ICOBI come from our DFT code's own, still provisional projection, and compare only between bonds of the same elements. Bader's charges are left out where their basins are in doubt. Löwdin's depend on the projection, and show only trends.", "added_atoms": [{"atoms": "6 Br, bonded to 1 Ga", "height_over_those_Å": 2.29, "Bader_charge_e": -0.54, "Löwdin_charge_e": -0.19, "Br–Ga": {"length_Å": 2.316, "range_Å": [2.24, 2.37], "ICOHP_eV": -6.49, "ICOBI": 0.91}}], "lowest_and_highest_added_atom_over_the_starting_top_Å": [-0.03, 2.55], "mean_distance_to_the_nearest_like_added_atom_Å": {"Br": 3.71}, "the_surface's_atoms": [{"atoms": "4 Ga, bonded to 1 Br of the added atoms", "rise_Å": 0.07, "Bader_charge_e": [1.74, 1.61], "change_of_Löwdin_charge_e": -0.18, "back_bonds_an_atom": {"before": 3.0, "kept": 3.0}, "kept_back_bonds": {"to": "N", "length_Å": [1.934, 1.937], "ICOHP_eV": [-5.81, -5.66], "ICOBI": [0.677, 0.675]}}, {"atoms": "2 lifted Ga, bonded to 1 Br of the added atoms", "rise_Å": 2.65, "Bader_charge_e": [1.74, 1.82], "change_of_Löwdin_charge_e": 0.05, "back_bonds_an_atom": {"before": 3.0, "kept": 0.0, "broken": 3.0}}], "broken_back_bonds_in_the_cell": 6}, "levels_eV": {"about": "The edges are the highest filled and lowest empty levels on the mesh, from the vacuum over the top face. The whole slab's are often states of its untreated back, so the upper half's take only levels with a third or more of their weight above about the starting slab's middle, and can jump by 1 eV or more as a level crosses that share. They are a thin slab's, which may be surface states, and aren't the bulk's ionisation energy or electron affinity.", "edges": {"r²SCAN+rVV10": {"before": {"whole_slab": [-6.54, -3.9], "upper_half": [-6.54, -3.06]}, "after": {"whole_slab": [-6.81, -4.57], "upper_half": [-6.81, -3.73]}}, "HSE06": {"before": {"whole_slab": [-7.14, -3.73], "upper_half": [-7.14, -2.93]}, "after": {"whole_slab": [-7.4, -4.36], "upper_half": [-7.4, -3.56]}}}, "rise_of_the_vacuum_level_over_the_held_atoms'_potential": {"RPBE": 0.66, "rev-vdW-DF2": 0.6, "HSE06": 0.65}}, "other_structures": {"others_that_r²SCAN+rVV10_relaxed_to_within_0.01_to_0.2_eV_a_cell": 2, "some_with_other_sites_or_bonds (which needn't be the next lowest)": [{"r²SCAN+rVV10_energy_above_this_one_eV_a_cell": 0.52, "added_atoms": "6 Br bonded to 1 Ga. Broken bonds of the surface's own: 3."}, {"r²SCAN+rVV10_energy_above_this_one_eV_a_cell": 1.69, "added_atoms": "6 Br bonded to 1 Ga. Broken bonds of the surface's own: 0."}]}, "structure": {"about": "Relaxed in r²SCAN+rVV10, in Cartesian Å, and without its 81 deepest atoms.", "cell": [[11.006, 0.0, 0.0], [-5.503, 9.531, 0.0], [0.0, 0.0, 31.0]], "added": ["Br -1.76 3.16 16.28", "Br 5.40 3.00 16.27", "Br -3.59 9.53 13.76", "Br -0.47 7.62 13.72", "Br 1.91 3.62 13.72", "Br 4.06 8.04 13.70"], "others": ["Ga 8.98 3.12 14.06", "Ga 5.61 3.12 14.04", "H -3.87 6.97 13.69", "H 4.02 1.27 13.68", "H -1.05 5.37 13.68", "H 9.89 0.83 13.64", "H 5.74 5.34 13.34", "O 7.31 3.00 13.24", "O 4.99 4.66 13.20", "O 7.07 6.14 13.20", "O 9.87 1.70 13.19", "O 4.76 1.67 13.19", "O -1.23 4.56 13.17", "Ga 1.84 3.20 11.43", "Ga -0.83 7.93 11.40", "Ga -3.68 9.51 11.40", "Ga 4.53 7.85 11.39", "Ga 7.31 6.35 11.38", "Ga 7.34 3.17 11.34", "Ga 4.57 4.79 11.34", "Ga -0.91 1.59 11.32", "Ga -0.97 4.79 11.31", "Ga 4.53 1.58 11.30", "H 1.57 7.57 11.18", "H 1.39 5.52 11.04", "H 2.80 9.44 11.03", "H 6.68 0.72 11.00", "N 0.93 1.60 10.78", "N -1.84 9.50 10.77", "N 6.40 7.95 10.77", "N -1.86 6.38 10.75", "N 3.65 3.18 10.74", "N 3.70 6.31 10.73", "N 9.17 3.16 10.73", "N 6.45 4.73 10.72", "N 0.85 4.71 10.71", "N 6.36 1.65 10.69", "N 3.76 9.51 10.69", "N 0.88 8.14 10.69"]}, "second_search": {"method": "A random sample of series was searched again, twice as hard and from another seed, with the same DFT.", "lowest_structure_in_r²SCAN+rVV10": "Back bonds broken in the cell, besides those of the atoms that were exchanged: 3. Added atoms that lie beneath a neighbour: 0. Atoms other than H, N, O, S and halogens that lie over 1.2 Å from the starting places that they best match: 1 Ga (up to 5.5 Å; 1 lifted by over 1.5 Å, and at most 2.7). New bonds to the starting surface's terminal groups aren't counted, though those can take part. The starting surface had 2 H₂O more.", "mean_energy_of OH(surface) + HBr(g) → Br(surface) + H₂O(g), eV": {"r²SCAN+rVV10": -0.53, "RPBE": -0.39, "rev-vdW-DF2": -0.48}, "rise_of_the_vacuum_level_eV": {"r²SCAN+rVV10": 0.74, "RPBE": 0.71, "rev-vdW-DF2": 0.66}}, "run_times": ["r²SCAN+rVV10 relaxation of the starting surface in our DFT code, with other functionals' single points (132 atoms): 542 s on 16 vCPUs (AMD EPYC).", "r²SCAN+rVV10 relaxations of a gas in our DFT code, with other functionals' single points, 6 runs (2 to 4 atoms): 29 to 800 s each on 8 vCPUs (AMD EPYC, Intel Xeon).", "r²SCAN+rVV10 relaxations with the treatment undone, in our DFT code (132 atoms): 587 s on 16 vCPUs (AMD EPYC 9755).", "HSE06 single points in our DFT code, from r²SCAN+rVV10's states (132 atoms): 793 s on 32 vCPUs (AMD EPYC).", "basin hopping on the learned potentials PET-MAD-XS and PET-MAD-S (1.6), 7 runs (126 atoms): 1,773 to 7,028 s each on 16 vCPUs (AMD EPYC, Intel Xeon).", "random changes to structures, with no calculation, 2 runs: 11 s each on 4 vCPUs (AMD EPYC, Intel Xeon).", "relaxations with a learned potential, and not DFT, 7 runs (126 atoms): 2 to 30 s each on one shared H100.", "r²SCAN+rVV10 relaxations of a coverage's candidates in our DFT code, with other functionals' single points, 3 runs (126 atoms): 637 to 5,637 s each on 16 vCPUs (AMD EPYC, Intel Xeon).", "r²SCAN+rVV10 relaxations of the surfaces that products leave behind, in our DFT code, with other functionals' single points (122 atoms): 995 s on 16 vCPUs (AMD EPYC).", "HSE06 single points in our DFT code, from r²SCAN+rVV10's states (126 atoms): 75 s on one H100."]}